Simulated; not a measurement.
{"formula": "CaHfZr2N4", "space_group": "Imma", "property": "relaxed structure and formation energy", "method": {"name": "r²SCAN", "program": "dft", "known_error": "On compounds other than oxides and halides in our tests, it missed measured formation enthalpies by 0.06 eV per atom and volumes by 1.6% on average. Its competing phases and elements may have used any of our builds. Put on one zero, their energies agreed within 0.13 meV per atom in nine of ten, but about one magnetic run in fifty ended in another state."}, "notes": ["A learned potential took the relaxation's first steps, and DFT finished it. No distortion of lower symmetry was looked for, except any that an order of spins or orbitals brings, so the crystal may be unstable against one.", "The values with spin–orbit coupling rest on a further run, with no atom moved. All the others leave it out.", "The hull is built from a list of measured and predicted phases of these elements, in the same method. Most of those were relaxed by a learned potential and then loosely by DFT, which in a few left the potential's cell as it was.", "In our tests the cohesive energies of 22 transition metals missed by 0.4 eV per atom on average, and a compound carries its elements' errors in proportion.", "The states at the Fermi level are averaged over about 0.1 eV.", "A label such as Zr1 counts that element's sites, in the structure's order.", "The formation energy is relative to fcc Ca, hcp Hf, ω-Zr (lower in r²SCAN than its usual form) and N₂ molecules.", "Our list of phases has no other structure of this formula, so none was compared."], "values": {"formation_energy_eV_per_atom": -1.843, "energy_above_hull_meV_per_atom": 42, "cohesive_energy_eV_per_atom": 6.72, "band_gap_eV": 0.0, "states_at_fermi_level_per_eV_per_atom": 0.22, "unenhanced_sommerfeld_coefficient_mJ_per_K2_per_mol_of_atoms": 0.51, "density_g_per_cm3": 7.68, "volume_Å3_per_atom": 12.36, "magnetic_order": "none", "formation_energy_with_spin_orbit_eV_per_atom": -1.842, "band_gap_with_spin_orbit_eV": 0.0, "states_at_fermi_level_with_spin_orbit_per_eV_per_atom": 0.22, "dimensions_of_bonding": 3, "is_polar": false, "nearest_neighbours_Å": {"Zr–N": 2.24, "Hf–N": 2.29, "Ca–N": 2.36}, "neighbours": {"Ca": "6 N (2 at 2.36 and 4 at 2.40 Å) [CaN₆ octahedron, angles 86 to 94°]", "Hf": "6 N at 2.29 Å, 6 Zr (2 at 3.26 and 4 at 3.27 Å), 4 Ca at 3.27 Å and 2 Hf at 3.28 Å [HfN₆ octahedron, angles 87 to 93°]", "Zr1": "6 N at 2.34 Å, 2 Hf at 3.26 Å, 4 Ca at 3.27 Å and 6 Zr (4 at 3.27 and 2 at 3.28 Å) [ZrN₆ octahedron, angles 87 to 93°]", "Zr2": "6 N (4 at 2.24 and 2 at 2.25 Å), 6 Zr (2 at 3.26 and 4 at 3.27 Å), 4 Hf at 3.27 Å and 2 Ca at 3.28 Å [ZrN₆ octahedron, angles 86 to 94°]", "N1": "3 Zr (2 at 2.24 and 1 at 2.34 Å), 1 Hf at 2.29 Å and 2 Ca at 2.40 Å", "N2": "3 Zr (1 at 2.25 and 2 at 2.34 Å), 2 Hf at 2.29 Å and 1 Ca at 2.36 Å"}, "shortest_distances_of_other_pairs_Å": {"Ca–Ca": 3.26}, "lowest_mixture_of_other_formulas": [{"formula": "ZrN", "space_group": "P6_3/mmc", "share_of_atoms": 0.5, "formation_energy_eV_per_atom": -1.953, "structure_is_from": "our own calculations"}, {"formula": "CaHfN2", "space_group": "R-3m", "share_of_atoms": 0.5, "formation_energy_eV_per_atom": -1.818, "structure_is_from": "the Materials Project"}], "energy_above_that_mixture_meV_per_atom": 42}, "structure": {"cell": {"a": 6.522, "b": 6.568, "c": 9.232}, "sites": [["Ca", "4c", 0.25, 0.25, 0.25], ["Hf", "4a", 0, 0, 0], ["Zr", "4b", 0, 0, 0.5], ["Zr", "4d", 0.25, 0.25, 0.75], ["N", "8h", 0, 0.0171, 0.7526], ["N", "8i", 0.2439, 0.25, 0.9939]], "relaxed_in": "r²SCAN", "before_relaxation": {"source": "a calculated one from the Alexandria database", "space_group": "Imma", "cell": {"a": 6.555, "b": 6.604, "c": 9.28}, "sites": [["Ca", "4c", 0.25, 0.25, 0.25], ["Hf", "4a", 0, 0, 0], ["Zr", "4b", 0, 0, 0.5], ["Zr", "4d", 0.25, 0.25, 0.75], ["N", "8h", 0, 0.0157, 0.7536], ["N", "8i", 0.2422, 0.25, 0.9946]]}}, "notes_on_the_results": {"notes": ["Through its 6 N, Ca shares edges with 2 Ca, 4 Hf and 6 Zr, and corners with 6 Zr. Through its 6 N, Hf shares edges with 4 Ca, 2 Hf and 6 Zr, and corners with 6 Zr. Through its 6 N, Zr1 shares edges with 4 Ca, 2 Hf and 6 Zr, and corners with 6 Hf. Through its 6 N, Zr2 shares edges with 2 Ca, 4 Hf and 6 Zr, and corners with 6 Ca.", "The ZrN in the mixture lies 16 meV per atom below a measured form, which is in space group Fm-3m (COD 1538058).", "No lower state came from starting with parallel or opposed spins."]}, "run_times": {"relaxation_and_ground_state": ["The learned potential PET-MAD, first guess at the structure, which DFT may not use (16 atoms): 12 s on 4 vCPUs (AMD EPYC).", "r²SCAN single point, 3 runs (16 atoms): from 20 s (192 k-points, light settings) to 25 s (48 k-points, spin-polarised) on 4 vCPUs (Intel Xeon), summing to 66 s.", "r²SCAN single point, 9 runs: from 6 s (16 atoms, 192 k-points, spin-polarised, light settings) to 54 s (32 atoms, 108 k-points, spin-polarised, light settings) on 16 vCPUs, summing to 2.9 min.", "r²SCAN relaxation, 2 runs (16 atoms): 8 s (192 k-points, 5 steps) and 15 s (8×8×8 k-mesh, 4 steps) on 16 vCPUs (AMD EPYC).", "r²SCAN single point with band energies (16 atoms, 6×6×6 k-mesh, bands at 176 k-points): 15 s on 16 vCPUs (AMD EPYC).", "r²SCAN single point with density of states (16 atoms, 5×5×5 k-mesh, 10×10×10 k-mesh for the density of states): 12 s on 16 vCPUs (AMD EPYC).", "r²SCAN+SOC single point with density of states (16 atoms, 5×5×5 k-mesh, 10×10×10 k-mesh for the density of states): 33 s on 16 vCPUs (AMD EPYC).", "Together these used 74 vCPU-minutes."]}}